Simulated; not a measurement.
{"formula": "CdS", "space_group": "P6_3mc", "property": "band gap's change with temperature", "method": {"name": "the non-adiabatic theory of Allen, Heine and Cardona, with r²SCAN's electrons and harmonic phonons from displaced atoms in a supercell, and a learned potential's thermal expansion", "program": "VASP 6.6.1, with our DFT code for the Born charges, the electronic permittivity and the expansion's effect on the gap; UPET 0.3.1 for the learned potentials; phonopy 4.13.0 to test the phonons; and our own scripts for the force constants, the longest polar waves, Fröhlich's estimate and the expansion", "known_error": "In our tests on tetrahedral group IV, III–V and II–VI semiconductors, 12 slopes near 300 K were typically 12% off measurement, mostly too gentle, and 15 zero-point shifts 40% off (most against the values in Miglio et al., arXiv:2011.12765), mostly too large in size, but other crystals may err far more: in LiH the method missed nearly all of the gap's measured fall from 0 to 300 K."}, "notes": ["Each shift, and each change of the cell, is from the static crystal, whose atoms are at rest. A band edge's shift is positive upward in energy. The edges' wave vectors are the ground state's, and a real or warm crystal may order its valleys otherwise. Excitons, spin–orbit coupling and the phonons' anharmonicity are left out.", "The thermal expansion is by the quasi-harmonic approximation to first order, in the learned potential PET-OMAD, on a structure that the potential relaxed and DFT didn't. Its strains are put on the cell that is given, and DFT gives their effect on the gap.", "Such potentials' expansions are typically 10 to 20% off measurement, and sometimes far more, and they often err on which axis expands more.", "The phonons were calculated in one supercell, of 72 atoms and with one wave vector for its electrons, and interpolated to a mesh of 22×22×8, with a correction for longer polar waves.", "A broadening of the levels by 20 meV leaves the polar phonons' part of the slope unsure by about 20%, and usually too steep.", "The interpolation has the atoms' dipoles but not their quadrupoles, which overstates the piezoelectric coupling to sound, and can steepen the gap's fall by a few hundredths of a meV/K.", "The vibrations are calculated without rVV10, in the cell that was relaxed with it.", "Fröhlich's binding, αħω, is what the field of the polar phonons alone would give a carrier at its band edge, and is only for comparison. Its mass is the square of the mean of √m over directions and over the edge's bands, a polar phonon's energy from the edge.", "The gap at 300 K is the ground state's gap plus the shift, so it has that gap's error.", "The remaining notes are on the crystal's structure and ground state.", "A crystal with this formula and space group has been made, but this one began from another, predicted structure, and needn't have the same arrangement of atoms.", "The gap in r²SCAN+rVV10 is typically 20 to 30% too narrow, by our tests."], "structure": {"cell": {"a": 4.141, "c": 13.489}, "sites": [["Cd", "2a", 0, 0, 0], ["Cd", "2b", "1/3", "2/3", 0.2502], ["S", "2a", 0, 0, 0.188], ["S", "2b", "1/3", "2/3", 0.4382]], "relaxed_in": "r²SCAN+rVV10", "starting_structure": "a calculated one from the Alexandria database"}, "values": {"slope_at_300_K_meV_per_K": -0.47, "zero_point_shift_meV": -98, "shift_at_300_K_meV": -199, "change_from_0_to_300_K_meV": -101, "band_gap_at_300_K_in_r²SCAN+rVV10_eV": 1.36, "by_vibrations_at_a_fixed_lattice": {"slope_at_300_K_meV_per_K": -0.43, "zero_point_shift_meV": -88, "shift_at_300_K_meV": -185}, "by_thermal_expansion": {"slope_at_300_K_meV_per_K": -0.03, "zero_point_shift_meV": -10, "shift_at_300_K_meV": -14}, "valence_edge_at_a_fixed_lattice": {"at": "Γ", "slope_at_300_K_meV_per_K": 0.21, "zero_point_shift_meV": 51, "shift_at_300_K_meV": 97}, "conduction_edge_at_a_fixed_lattice": {"at": "Γ", "slope_at_300_K_meV_per_K": -0.22, "zero_point_shift_meV": -36, "shift_at_300_K_meV": -87}, "frohlich_coupling": {"hole": 1.3, "electron": 0.54}, "frohlich_binding_meV": {"hole": 48, "electron": 20}, "frohlich_mass_m_e": {"hole": 0.92, "electron": 0.16}, "mean_electronic_permittivity": 5.4, "mean_static_permittivity": 8.9, "mean_polar_phonon_meV": 37, "mean_phonon_meV": 22, "rms_displacement_along_one_axis_pm": {"S": {"0 K": 5.4, "300 K": 12.5}, "Cd": {"0 K": 4.7, "300 K": 14.0}}, "volume_change_in_a_learned_potential_percent": {"0 K": 0.44, "300 K": 0.55}, "axes_change_at_300_K_in_a_learned_potential_percent": {"a": 0.15, "c": 0.25}}, "measured": ["Measured on CdS (sphalerite, F-43m): band gap 2.42 eV (298 K).", "Measured on CdS (cubic, F-43m): band gap 2.41 eV.", "Measured on CdS (hexagonal (greenockite)): band gap 2.42 eV (direct).", "Measured on CdS (wurtzite, P63mc): electronic permittivity 5.31.", "Measured on CdS (wurtzite, P63mc): electronic permittivity 5.32 (298 K).", "Measured on CdS (wurtzite, P63mc): electronic permittivity 5.2 (averaged).", "Measured on CdS (hexagonal, P63mc): static permittivity 9.1 (298 K).", "Measured on CdS (wurtzite, P63mc): static permittivity 9.12 (one of two listed values).", "Measured on CdS (hexagonal, P63mc): static permittivity 8.9 (single crystal)."], "ground_state": {"method": "r²SCAN+rVV10", "program": "our DFT code", "energy_above_hull_meV_per_atom": 0, "band_gap_eV": 1.56, "magnetic_order": "none"}, "notes_on_the_results": {"notes": ["A second learned potential, PET-MAD, gives its own expansion, likewise of a structure that it relaxed, which moves the gap by −8 meV at 0 K and −9 meV at 300 K, with a slope of −0.018 meV/K.", "Halving that mesh moves the shifts at 0 and 300 K by 15 and 1 meV, and the slope by 0.06 meV/K.", "In VASP's runs for the vibrations, the gap between the wave vectors of the ground state's edges is 1.60 eV before any shift."]}, "run_times": {"this_property": ["Our DFT code, r²SCAN single point (8 atoms, 98 k-points): 6 s on 4 vCPUs (AMD EPYC).", "Our DFT code, r²SCAN DFPT permittivity and Born charges with their ground state (8 atoms, 98 k-points, 300-point k-mesh for the density and further k-points of its own for the field's response): 57 s on 4 vCPUs (AMD EPYC).", "The learned potential PET-OMAD, relaxation, and quasi-harmonic phonons in supercells (8-atom unit cell): 95 s on 4 vCPUs (Intel Xeon).", "Our DFT code, r²SCAN+rVV10 single point, 7 runs (8 atoms, 243 k-points): 9 to 11 s each on 4 vCPUs (AMD EPYC), summing to 70 s.", "Our DFT code, r²SCAN+rVV10 single point with band energies, 7 runs (8 atoms, 72 k-points, bands at 40 k-points): 11 to 12 s each on 4 vCPUs (AMD EPYC), summing to 82 s.", "The learned potential PET-MAD, relaxation, and quasi-harmonic phonons in supercells (8-atom unit cell): 2.0 min on 4 vCPUs (Intel Xeon)."]}}